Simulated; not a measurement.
{"formula": "Ca2PdBi2", "space_group": "C2/m", "property": "optical response and colour of a metal", "method": {"name": "r²SCAN+rVV10", "program": "dft", "known_error": "In our tests on 21 metals, its reflectance near 633 nm missed the measured one by 4 percentage points in the median, but by 19 to 28 in copper, TiN and AuAl₂, and in an earlier test by 38 in VN."}, "notes": ["The spectrum is that of independent particles, without local fields or spin–orbit coupling. The free electrons' damping isn't calculated, but taken as 0.1 eV. The transitions between bands are smeared by 0.1 eV, and their lifetimes, which would smooth peaks and dips, are left out.", "A reflectance is a flat surface's at normal incidence, and the colour is that of its mirror reflection in daylight. They and ε are means over polarisations. The film is free-standing and has that mean ε, and the sunlight is AM1.5G. The sphere is far smaller than the wavelength, and a value for a range is a mean over photon energy. The dip is the lowest clear local minimum from 390 to 750 nm, and its place is only rough.", "The lowest plasmon is taken as the first energy at which ε₁ rises through zero with an ε₂ under 2, or under 5 if that zero is sharp. The strongest peak of energy loss can lie far higher. Over 8 eV ε₁ often grazes zero, so the plasmon can be many eV wide, and another zero could have counted. Its energy hasn't been tested against measurement."], "structure": {"cell": {"a": 11.562, "b": 4.579, "c": 11.386, "beta": 115.45}, "sites": [["Ca", "4i", 0.0119, 0, 0.3416], ["Ca", "4i", 0.1736, 0, 0.1155], ["Pd", "4i", 0.3026, 0, 0.6686], ["Bi", "4i", 0.3392, 0, 0.4275], ["Bi", "4i", 0.4589, 0, 0.1215]], "relaxed_in": "r²SCAN+rVV10", "starting_structure": "a calculated one from the Alexandria database"}, "values": {"unscreened_plasma_energy_of_free_electrons_eV": 3.08, "least_unscreened_plasma_energy_over_polarisations_eV": 2.01, "polarisation_of_plasmon_and_onset": "in the direction in which the crystal conducts best", "lowest_plasmon_eV": 11.05, "interband_onset_eV": null, "reflectance_percent": {"450 nm": 38, "550 nm": 37, "633 nm": 39, "650 nm": 41}, "permittivity_at_633_nm": {"ε1": 1.7, "ε2": 8.7}, "dip_in_reflectance": {"wavelength_nm": 570, "reflectance_percent": 37}, "interband_ε2": {"0.5 eV": 39, "0.75 eV": 23, "1 eV": 20, "1.25 eV": 17, "1.5 eV": 14, "2 eV": 8.5, "3 eV": 12, "5 eV": 6.3}, "colour_CIELAB": {"L*": 67, "a*": 2, "b*": -1, "C*": 2}, "sunlight_absorbed_by_an_opaque_piece_percent": 52, "daylight_through_a_10_nm_film_percent": 44, "width_of_hyperbolic_range_eV": 0.0, "absorption_of_a_small_sphere_in_water_um2_per_um3": {"400 to 700 nm": 18, "700 to 1350 nm": 8.6}, "mean_interband_ε2_from_800_to_2500_nm": 21}, "ground_state": {"method": "r²SCAN+rVV10", "program": "dft", "energy_above_hull_meV_per_atom": 55, "magnetic_order": "none"}, "notes_on_the_results": {"notes": ["The free electrons' plasma energy is 3.08 eV (3.6 at 20° from c, 3.3 along b and 2.0 at 45° from a). The plasmon is given for light polarised in the direction in which the crystal conducts best. That polarisation's ε₁ first rises through zero at 2.37 eV, but with an ε₂ of 8.2 that is too damped to count as a plasmon. The lowest zero that is sharp, or has little loss, is the plasmon at 11.05 eV.", "Up to 8 eV, the mean ε₂ of the transitions between bands has a local peak of 12 at 3.1 eV. For light polarised in the direction in which the crystal conducts best, the ε₂ of the transitions between bands is already over 1 at 0.3 eV, the lowest energy that is looked at, so no onset is given. A clear window, in which it stays under 1 just above the plasmon, is looked for only where the plasmon lies under 5 eV.", "At 633 nm, by axis, ε is −2.5 + 7.6i at 32° from c, 1.5 + 12i at 57° from a and 6.2 + 6.1i along b. Depending on the polarisation, the reflectance runs from 28 to 46%, a contrast of 18 points.", "The absorption of a small sphere of it in water has no strong, clear peak between 0.5 and 5 eV, but rises to 69 μm² per μm³ by 5 eV. The sphere's plasmon needs ε₁ near −3.5 and a small ε₂.", "From 0.35 eV to 2.37 eV, ε₁ is negative for one polarisation and positive for another, and that is the widest of several such stretches. But to count as hyperbolic it has to be larger in size than ε₂ in both, and no such range is 0.05 eV wide. Within that stretch it comes nearest at 1.80 eV, where ε is −6.3 + 8.4i at 22° from a and 4.3 + 5.8i along b."]}, "run_times": {"this_property": ["r²SCAN+rVV10 single point with independent-particle optics (10 atoms, 240 k-points, 174 bands, k·p interpolation between the k-points): 64 s on 16 vCPUs (AMD EPYC)."]}}